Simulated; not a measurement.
{"series": "Selective deposition: a molecule's loss from a layer of EtI [iodoethane] on each surface, by H₂ [hydrogen]", "what_changes": "the surface", "about": "These values are gathered from the members' own records, and the series may have further members that aren't given here. A pair of members is compared in the methods that have both. The methods disagree on it if two put it in opposite orders, each by more than any stated margin, and it's otherwise too close to tell if one is within that margin. Signs are counted likewise. A percentage is null where the mean size is within the margin. Agreement between methods doesn't show that they're right.", "quantities": [{"quantity": "the energy of the fastest reaction's top, from the reactants, in eV", "methods_and_checks": ["Each member is the first loss from one small, full layer, of a molecule from its better-held half (or of the nearest pairs, for a disulfide). A molecule's going back as it came is left out of the losses by heat. Which sorts were searched depends on what lies near those molecules, such as a proton of the face's, so a difference between members may be their packings' doing. A lower path, or another reaction altogether, may exist. Plane-wave PAW DFT on slabs in the DFT code. Learned potentials proposed the structures, r²SCAN+rVV10 converged them, and any other method is a single point on those. Energies have no zero-point terms. The fastest of the searched reactions is taken for each member, by transition-state theory at 250 °C and 10 Pa, so its sort can change along the series. No rate can exceed the gas's collisions with a site. A star marks what is bound to the surface, and an amorphous face is one small patch, whose sites may not be typical. A product can fall back until its by-product leaves, or until a further step uses it up, which is assumed to take a second. An H atom that splits off an arriving molecule on a metal is assumed not to return. This method's transition states missed our check against measurements: r²SCAN+rVV10 put 18 of 19, mostly of small molecules on silicon and metals, lower against the gas than experiments do, and was off by 0.38 eV on average (76% of their mean size, or 3.7 decades in a rate at 250 °C), and rev-vdW-DF2 by 0.30 eV (59%). A second check judged r²SCAN+rVV10's mean errors by pass marks that we fixed beforehand. Its measurements are mostly of small molecules, and its desorptions mostly of weakly bound ones, near 200 K. The 55 free-energy barriers to desorption from metals were 22% off, mostly too high, which passes, but is no better than guessing one value for all (rev-vdW-DF2 was 30% off, mostly too low, and misses). Without Au and Ag r²SCAN+rVV10's error is 32%, which would miss. The 31 on bare oxides and graphite were 18% off, which passes (rev-vdW-DF2 was 29% off, and misses). The 20 prefactors of desorption were 1.5 decades off, mostly too high, which only just passes, but is no better than guessing one value for all. The 16 free-energy barriers to a first reaction on metals were 26% off, mostly too low, which misses (rev-vdW-DF2 was 26% off, mostly too low, and misses). The 14 free-energy barriers to a layer's decomposition on metals were 51% off, mostly too high, which misses, and is no better than guessing one value for all (rev-vdW-DF2 was 50% off, and misses). The worst was four times too high, in a perfect layer that left its fragments no free site, and 3 more layers gave no value. The 10 chances that a precursor reacts at a collision were 4.2 decades off, too high in 8, which misses, and is no better than guessing one value for all (rev-vdW-DF2 was 4.0 decades off, too high in 8, and misses). About half of those references are our estimates from the dose that saturates a face, whereas the calculation is for its best site. The 12 chances that H₂ or CH₄ reacts at a collision with a metal were 1.6 decades off, too high in 12, which passes (rev-vdW-DF2 was 1.0 decades off, too high in 10, and passes). The 43 full layers' densities were 27% off, which misses. On metals the outcome was right for 42 of 43 molecules that react on heating, and 18 of 27 that leave whole, which misses. Another 5 of its slowest cases hadn't ended. No rate was checked for a precursor of Mo, Ru or Hf, on a native oxide, or for any precursor on a layer. These are calculated steps on ideal slabs, and no forecast of whether or where a film grows, even where the methods agree. A rule that we built on such steps called 22 of 50 published cases of selective deposition rightly (44%), where always saying “no selectivity” gets 25."], "members": [{"member": "amorphous Al₂O₃ with 7.2 OH per nm²", "note": "C₂H₅O* + H₂ → C₂H₆O + H*. In r²SCAN+rVV10 its products lie 0.60 eV above that top, which can matter more to its rate. The layer is crowded, in that its weakest molecule gains 0.3 eV less than a lone one in r²SCAN+rVV10. Any one molecule's loss can relieve that, so a fast loss may only thin the layer.", "r²SCAN+rVV10": 1.54, "rev-vdW-DF2": 1.56, "optB88-vdW": 1.59, "HSE06-D3(BJ)": 1.52, "ωB97M-V": 1.7}, {"member": "bare Cu(111)", "note": "C₂H₅* + H₂ → C₂H₆ + H*. Its cell is the wider one. ", "r²SCAN+rVV10": 0.5, "rev-vdW-DF2": 0.68, "optB88-vdW": 0.78}, {"member": "bare Mo(110)", "note": "C₂H₅* + H₂ → C₂H₆ + H*. Its saddle is very loose, or another motion's. Its cell is the wider one. The layer is crowded, in that its weakest molecule gains 0.7 eV less than a lone one in r²SCAN+rVV10. Any one molecule's loss can relieve that, so a fast loss may only thin the layer.", "r²SCAN+rVV10": 0.43, "rev-vdW-DF2": 0.48, "optB88-vdW": 0.48}, {"member": "bare TiN(100)", "note": "C₂H₅* + H₂ → C₂H₆ + H*. Its cell is the wider one. The layer is crowded, in that its weakest molecule gains 0.3 eV less than a lone one in r²SCAN+rVV10. Any one molecule's loss can relieve that, so a fast loss may only thin the layer.", "r²SCAN+rVV10": 0.41, "rev-vdW-DF2": 0.43, "optB88-vdW": 0.5}], "agreement": {"margin": 0.03, "all methods": {"on_each_member's_sign": {"agree": 4, "disagree": 0}, "on_each_pair's_order": {"agree": 5, "disagree": 0, "too_close_to_tell": 1}}, "rev-vdW-DF2 against r²SCAN+rVV10": {"on_each_member's_sign": {"agree": 4, "disagree": 0}, "on_each_pair's_order": {"agree": 5, "disagree": 0, "too_close_to_tell": 1}, "mean_difference": 0.0675, "mean_absolute_difference_as_percent_of_the_mean_size": 9.4, "mean_absolute_difference_in_changes_between_members_as_percent_of_their_mean_size": 14.7}, "optB88-vdW against r²SCAN+rVV10": {"on_each_member's_sign": {"agree": 4, "disagree": 0}, "on_each_pair's_order": {"agree": 5, "disagree": 0, "too_close_to_tell": 1}, "mean_difference": 0.118, "mean_absolute_difference_as_percent_of_the_mean_size": 16.3, "mean_absolute_difference_in_changes_between_members_as_percent_of_their_mean_size": 21.1}}}, {"quantity": "the fastest reaction's barrier from the bound molecule, in eV", "methods_and_checks": ["Each member is the first loss from one small, full layer, of a molecule from its better-held half (or of the nearest pairs, for a disulfide). A molecule's going back as it came is left out of the losses by heat. Which sorts were searched depends on what lies near those molecules, such as a proton of the face's, so a difference between members may be their packings' doing. A lower path, or another reaction altogether, may exist. Plane-wave PAW DFT on slabs in the DFT code. Learned potentials proposed the structures, r²SCAN+rVV10 converged them, and any other method is a single point on those. Energies have no zero-point terms. The fastest of the searched reactions is taken for each member, by transition-state theory at 250 °C and 10 Pa, so its sort can change along the series. No rate can exceed the gas's collisions with a site. A star marks what is bound to the surface, and an amorphous face is one small patch, whose sites may not be typical. A product can fall back until its by-product leaves, or until a further step uses it up, which is assumed to take a second. An H atom that splits off an arriving molecule on a metal is assumed not to return. This method's transition states missed our check against measurements: r²SCAN+rVV10 put 18 of 19, mostly of small molecules on silicon and metals, lower against the gas than experiments do, and was off by 0.38 eV on average (76% of their mean size, or 3.7 decades in a rate at 250 °C), and rev-vdW-DF2 by 0.30 eV (59%). A second check judged r²SCAN+rVV10's mean errors by pass marks that we fixed beforehand. Its measurements are mostly of small molecules, and its desorptions mostly of weakly bound ones, near 200 K. The 55 free-energy barriers to desorption from metals were 22% off, mostly too high, which passes, but is no better than guessing one value for all (rev-vdW-DF2 was 30% off, mostly too low, and misses). Without Au and Ag r²SCAN+rVV10's error is 32%, which would miss. The 31 on bare oxides and graphite were 18% off, which passes (rev-vdW-DF2 was 29% off, and misses). The 20 prefactors of desorption were 1.5 decades off, mostly too high, which only just passes, but is no better than guessing one value for all. The 16 free-energy barriers to a first reaction on metals were 26% off, mostly too low, which misses (rev-vdW-DF2 was 26% off, mostly too low, and misses). The 14 free-energy barriers to a layer's decomposition on metals were 51% off, mostly too high, which misses, and is no better than guessing one value for all (rev-vdW-DF2 was 50% off, and misses). The worst was four times too high, in a perfect layer that left its fragments no free site, and 3 more layers gave no value. The 10 chances that a precursor reacts at a collision were 4.2 decades off, too high in 8, which misses, and is no better than guessing one value for all (rev-vdW-DF2 was 4.0 decades off, too high in 8, and misses). About half of those references are our estimates from the dose that saturates a face, whereas the calculation is for its best site. The 12 chances that H₂ or CH₄ reacts at a collision with a metal were 1.6 decades off, too high in 12, which passes (rev-vdW-DF2 was 1.0 decades off, too high in 10, and passes). The 43 full layers' densities were 27% off, which misses. On metals the outcome was right for 42 of 43 molecules that react on heating, and 18 of 27 that leave whole, which misses. Another 5 of its slowest cases hadn't ended. No rate was checked for a precursor of Mo, Ru or Hf, on a native oxide, or for any precursor on a layer. These are calculated steps on ideal slabs, and no forecast of whether or where a film grows, even where the methods agree. A rule that we built on such steps called 22 of 50 published cases of selective deposition rightly (44%), where always saying “no selectivity” gets 25."], "members": [{"member": "amorphous Al₂O₃ with 7.2 OH per nm²", "note": "C₂H₅O* + H₂ → C₂H₆O + H*. In r²SCAN+rVV10 its products lie 0.60 eV above that top, which can matter more to its rate. The layer is crowded, in that its weakest molecule gains 0.3 eV less than a lone one in r²SCAN+rVV10. Any one molecule's loss can relieve that, so a fast loss may only thin the layer.", "r²SCAN+rVV10": 1.66, "rev-vdW-DF2": 1.68, "optB88-vdW": 1.76, "HSE06-D3(BJ)": 1.66, "ωB97M-V": 1.85}, {"member": "bare Cu(111)", "note": "C₂H₅* + H₂ → C₂H₆ + H*. Its cell is the wider one. ", "r²SCAN+rVV10": 0.54, "rev-vdW-DF2": 0.73, "optB88-vdW": 0.85}, {"member": "bare Mo(110)", "note": "C₂H₅* + H₂ → C₂H₆ + H*. Its saddle is very loose, or another motion's. Its cell is the wider one. The layer is crowded, in that its weakest molecule gains 0.7 eV less than a lone one in r²SCAN+rVV10. Any one molecule's loss can relieve that, so a fast loss may only thin the layer.", "r²SCAN+rVV10": 0.49, "rev-vdW-DF2": 0.54, "optB88-vdW": 0.56}, {"member": "bare TiN(100)", "note": "C₂H₅* + H₂ → C₂H₆ + H*. Its cell is the wider one. The layer is crowded, in that its weakest molecule gains 0.3 eV less than a lone one in r²SCAN+rVV10. Any one molecule's loss can relieve that, so a fast loss may only thin the layer.", "r²SCAN+rVV10": 0.7, "rev-vdW-DF2": 0.66, "optB88-vdW": 0.74}], "agreement": {"margin": 0.03, "all methods": {"on_each_member's_sign": {"agree": 4, "disagree": 0}, "on_each_pair's_order": {"agree": 5, "disagree": 1}}, "rev-vdW-DF2 against r²SCAN+rVV10": {"on_each_member's_sign": {"agree": 4, "disagree": 0}, "on_each_pair's_order": {"agree": 5, "disagree": 1}, "mean_difference": 0.055, "mean_absolute_difference_as_percent_of_the_mean_size": 8.8, "mean_absolute_difference_in_changes_between_members_as_percent_of_their_mean_size": 19.6}, "optB88-vdW against r²SCAN+rVV10": {"on_each_member's_sign": {"agree": 4, "disagree": 0}, "on_each_pair's_order": {"agree": 5, "disagree": 1}, "mean_difference": 0.13, "mean_absolute_difference_as_percent_of_the_mean_size": 15.3, "mean_absolute_difference_in_changes_between_members_as_percent_of_their_mean_size": 22.9}}}, {"quantity": "the fastest reaction's effective free-energy barrier G at 250 °C and 10 Pa, in eV, such that its rate for a site is (kT/h) exp(−G/kT)", "methods_and_checks": ["Each member is the first loss from one small, full layer, of a molecule from its better-held half (or of the nearest pairs, for a disulfide). A molecule's going back as it came is left out of the losses by heat. Which sorts were searched depends on what lies near those molecules, such as a proton of the face's, so a difference between members may be their packings' doing. A lower path, or another reaction altogether, may exist. Plane-wave PAW DFT on slabs in the DFT code. Learned potentials proposed the structures, r²SCAN+rVV10 converged them, and any other method is a single point on those. Energies have no zero-point terms. The fastest of the searched reactions is taken for each member, by transition-state theory at 250 °C and 10 Pa, so its sort can change along the series. No rate can exceed the gas's collisions with a site. A star marks what is bound to the surface, and an amorphous face is one small patch, whose sites may not be typical. A product can fall back until its by-product leaves, or until a further step uses it up, which is assumed to take a second. An H atom that splits off an arriving molecule on a metal is assumed not to return. This method's transition states missed our check against measurements: r²SCAN+rVV10 put 18 of 19, mostly of small molecules on silicon and metals, lower against the gas than experiments do, and was off by 0.38 eV on average (76% of their mean size, or 3.7 decades in a rate at 250 °C), and rev-vdW-DF2 by 0.30 eV (59%). A second check judged r²SCAN+rVV10's mean errors by pass marks that we fixed beforehand. Its measurements are mostly of small molecules, and its desorptions mostly of weakly bound ones, near 200 K. The 55 free-energy barriers to desorption from metals were 22% off, mostly too high, which passes, but is no better than guessing one value for all (rev-vdW-DF2 was 30% off, mostly too low, and misses). Without Au and Ag r²SCAN+rVV10's error is 32%, which would miss. The 31 on bare oxides and graphite were 18% off, which passes (rev-vdW-DF2 was 29% off, and misses). The 20 prefactors of desorption were 1.5 decades off, mostly too high, which only just passes, but is no better than guessing one value for all. The 16 free-energy barriers to a first reaction on metals were 26% off, mostly too low, which misses (rev-vdW-DF2 was 26% off, mostly too low, and misses). The 14 free-energy barriers to a layer's decomposition on metals were 51% off, mostly too high, which misses, and is no better than guessing one value for all (rev-vdW-DF2 was 50% off, and misses). The worst was four times too high, in a perfect layer that left its fragments no free site, and 3 more layers gave no value. The 10 chances that a precursor reacts at a collision were 4.2 decades off, too high in 8, which misses, and is no better than guessing one value for all (rev-vdW-DF2 was 4.0 decades off, too high in 8, and misses). About half of those references are our estimates from the dose that saturates a face, whereas the calculation is for its best site. The 12 chances that H₂ or CH₄ reacts at a collision with a metal were 1.6 decades off, too high in 12, which passes (rev-vdW-DF2 was 1.0 decades off, too high in 10, and passes). The 43 full layers' densities were 27% off, which misses. On metals the outcome was right for 42 of 43 molecules that react on heating, and 18 of 27 that leave whole, which misses. Another 5 of its slowest cases hadn't ended. No rate was checked for a precursor of Mo, Ru or Hf, on a native oxide, or for any precursor on a layer. These are calculated steps on ideal slabs, and no forecast of whether or where a film grows, even where the methods agree. A rule that we built on such steps called 22 of 50 published cases of selective deposition rightly (44%), where always saying “no selectivity” gets 25."], "members": [{"member": "amorphous Al₂O₃ with 7.2 OH per nm²", "note": "C₂H₅O* + H₂ → C₂H₆O + H*. In r²SCAN+rVV10 its products lie 0.60 eV above that top, which can matter more to its rate. In r²SCAN+rVV10 that rate is 10^-14.1 s⁻¹. The layer is crowded, in that its weakest molecule gains 0.3 eV less than a lone one in r²SCAN+rVV10. Any one molecule's loss can relieve that, so a fast loss may only thin the layer.", "r²SCAN+rVV10": 2.81, "rev-vdW-DF2": 2.79, "optB88-vdW": 2.84, "HSE06-D3(BJ)": 2.75, "ωB97M-V": 2.93}, {"member": "bare Cu(111)", "note": "C₂H₅* + H₂ → C₂H₆ + H*. In r²SCAN+rVV10 that rate is 10^-1.4 s⁻¹. Its cell is the wider one. ", "r²SCAN+rVV10": 1.49, "rev-vdW-DF2": 1.68, "optB88-vdW": 1.78}, {"member": "bare Mo(110)", "note": "C₂H₅* + H₂ → C₂H₆ + H*. Its saddle is very loose, or another motion's. In r²SCAN+rVV10 that rate is 10^-1.8 s⁻¹. Its cell is the wider one. The layer is crowded, in that its weakest molecule gains 0.7 eV less than a lone one in r²SCAN+rVV10. Any one molecule's loss can relieve that, so a fast loss may only thin the layer.", "r²SCAN+rVV10": 1.54, "rev-vdW-DF2": 1.59, "optB88-vdW": 1.59}, {"member": "bare TiN(100)", "note": "C₂H₅* + H₂ → C₂H₆ + H*. In r²SCAN+rVV10 that rate is 10^-2.2 s⁻¹. Its cell is the wider one. The layer is crowded, in that its weakest molecule gains 0.3 eV less than a lone one in r²SCAN+rVV10. Any one molecule's loss can relieve that, so a fast loss may only thin the layer.", "r²SCAN+rVV10": 1.58, "rev-vdW-DF2": 1.6, "optB88-vdW": 1.67}], "agreement": {"margin": 0.05, "all methods": {"on_each_member's_sign": {"agree": 4, "disagree": 0}, "on_each_pair's_order": {"agree": 3, "disagree": 1, "too_close_to_tell": 2}}, "rev-vdW-DF2 against r²SCAN+rVV10": {"on_each_member's_sign": {"agree": 4, "disagree": 0}, "on_each_pair's_order": {"agree": 3, "disagree": 1, "too_close_to_tell": 2}, "mean_difference": 0.06, "mean_absolute_difference_as_percent_of_the_mean_size": 3.8, "mean_absolute_difference_in_changes_between_members_as_percent_of_their_mean_size": 16.5}, "optB88-vdW against r²SCAN+rVV10": {"on_each_member's_sign": {"agree": 4, "disagree": 0}, "on_each_pair's_order": {"agree": 3, "disagree": 1, "too_close_to_tell": 2}, "mean_difference": 0.115, "mean_absolute_difference_as_percent_of_the_mean_size": 6.2, "mean_absolute_difference_in_changes_between_members_as_percent_of_their_mean_size": 20.5}}}]}